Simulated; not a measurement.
{"step": "AlH3(N(CH3)3)* → AlH3* + N(CH3)3*", "covered_by": "F*, 21 in the cell, or 15.1 a nm²", "face": "Al₃Ta(110)", "about": "Part of a network of reactions for the thermal atomic layer deposition of Al3Ta on itself. The slab was cut from the crystal at rev-vdW-DF2's lattice (a = 3.846, c = 8.550 Å), and is 8.1 Å thick, with its lowest 57% of atoms held and Al outermost. In rev-vdW-DF2 it had the lowest surface energy of 23 endings of 9 low-index faces that aren't polar, each in its smallest cell, at chemical potentials midway between those of the film's equilibria with its two neighbouring solids. In rev-vdW-DF2's tests of this slab with Cl, CO and an adatom, a finer k-mesh than the energies' moved an energy of adsorption by up to 0.01 eV (0.7%), a wider cell (where the site was the same) by 0.01 eV (0.6%), and more held layers by 0.04 eV (2.3%), where the percentages are of those energies' mean size.", "method": "Plane-wave PAW DFT in our DFT code. rev-vdW-DF2 made the structures and vibrations, from starts that learned potentials proposed, and r²SCAN+rVV10, optB88-vdW and RPBE are single points on those structures. optB88-vdW is close kin to rev-vdW-DF2, so their agreement shows little. RPBE has no dispersion, so it binds large fragments too weakly, to the slab and to each other. A star marks what is adsorbed. Energies are electronic, with no zero-point energy unless they say so. PET-MAD ran with D3 dispersion. The slab is Al66Ta18, with its lowest 48 atoms held, in a cell of 1.40 nm² by 27.5 Å, with a dipole correction. Its k-mesh is 2×2 shifted for structures and 3×3 for energies, which are extrapolated from a Gaussian smearing of 0.2 eV. Each energy had a search for lower electronic states. rev-vdW-DF2's also tested for a magnet, and the other methods have spin only where it found one. In a bond or a structure the slab's atoms are marked (s) and the layer's (l), and z is from the slab's highest atom under the layer alone. Atoms count as bonded within 1.22 times the sum of their covalent radii plus 0.1 Å, and hollows of different stacking aren't told apart. Wavenumbers are with the slab held still, so by the reduced mass the stretch of a bond to one of its atoms is too low, by up to about half where that atom is much the lighter. The layer is held still too, so the stretch of a heavy atom's bond to one of its light atoms can be several times too low. The layer's copies are spectators, and whatever the equation names is added to them. Every structure has that same count, which stay whole on the slab but are arranged anew, and its energy is taken against the layer alone, as its own search arranged it, which needn't be the lowest way. What is added can squeeze the spectators into the rest of a small cell, which can cost more than on a wide face at this coverage. Only a metal atom that is added, bare or in a complex, may bond to spectators, and not if one of its ligands is their like. Any other bond to one counts as another species, and so as another step. Whether such a layer would form, or last at a process's temperature, isn't tested here. Each reactant and product is at its lowest found, in a cell of its own with the whole layer. But AlH3(N(CH3)3)* was sought by landing the free molecule, so a lower form may lie behind a barrier. A path may pass through such a form, and the values still count from the given one.", "the_layer_alone_in_rev-vdW-DF2": {"copies_by_their_bonds": {"F to 2 Al": 15, "F to 1 Al and 1 Ta": 3, "F to 1 Al": 2, "F to 2 Al and 1 Ta": 1}, "copies_under_a_slab_atom": 1, "it_rebuilds_the_face": "It moves atoms of the slab by up to about 1.6 Å."}, "search": "The learned potential PET-MAD began 18 scans and 40 guesses with the bonds half made, tried tops in 64 further arrangements of the spectators, and refined the lowest. DFT tried 2 of its lowest paths, and a lower one may exist. Moves between sites, of the spectators too, are taken to be faster than the step.", "known_errors": ["Against 15 barriers of small molecules on Ru, Rh, Ir and NiAl, derived from measurements (three are those of functionals that match molecular beams, one of them RPBE), the mean absolute error was 0.41 eV (46% of the mean size) in rev-vdW-DF2, 0.50 (55%) in r²SCAN+rVV10, 0.35 (39%) in optB88-vdW and 0.16 (18%) in RPBE. On average rev-vdW-DF2 put the 7 from the gas 0.56 eV (77%) too low, the 5 splittings on the surface 0.29 eV (31%) too low and the 3 recombinations 0.28 eV (22%) too high. In rev-vdW-DF2, 29 differences between them of over 0.2 eV (0.87 on average) were 58% off, and 86% had the right sign. So rev-vdW-DF2 missed our pass mark (0.2 eV and 25%, with differences under 50% off and 85% right in sign). RPBE met it. Trends between faces are barely tested. No measured case had a halogen, a precursor or a large ligand, or was on Mo or a silicide.", "In all 26 whole reactions that were checked against tabulated enthalpies (of metal halides, carbonyls and RuO₄), all four methods put the way from the gaseous precursor to the film too far uphill, by a mean 1.6 to 1.9 eV a molecule (47% to 57% of the mean size). Their spread doesn't show this error, and how it's shared among the steps is unknown.", "That check is of clean faces. Among spectators only two values were checked, water's binding among O on Ru and CO's barrier to burning among O on Rh (with 0.44 of a layer, against the measured 0.5), and the mean absolute error was 0.18 eV (20% of the mean size) in rev-vdW-DF2, 0.33 (37%) in r²SCAN+rVV10, 0.18 (21%) in optB88-vdW and 0.27 (30%) in RPBE. These are too few for a pass.", "A lower arrangement may exist. A fragment that is no step's reactant has seldom had such a start.", "Of 161 random states and tops on covered faces, a search twice as long from another seed found one lower by over 0.1 eV for 29 (18%), by 1.12 eV at most, and only a higher one for 25. It found one for 1 of the 2 that had none.", "In 14 random cases with no spin in the narrower cells, VASP's r²SCAN+rVV10 gave the saddles' heights over their two ends within 0.008 eV of this program's on average (1.0% of their mean size), and 0.04 eV at worst."], "outcome": "On the lowest proposed path DFT couldn't converge this step's saddle, so the barrier is only an estimate, which may be too high or too low. The top is no stationary point: DFT relaxed it with its reacting coordinates held where PET-MAD's path was highest, and with springs on any other bond within the adsorbate that was about to part. Its distances from the slab were held too, as a first relaxation slid away from that point or was otherwise unsound. ", "top_above_the_reactants_eV": {"clean": {"rev-vdW-DF2": 0.57, "r²SCAN+rVV10": 0.7, "optB88-vdW": 0.55, "RPBE": 0.46}}, "top_above_the_free_molecule_eV": {"clean": {"rev-vdW-DF2": -1.03, "r²SCAN+rVV10": -1.13, "optB88-vdW": -0.98, "RPBE": -0.3}}, "in_rev-vdW-DF2": {"apart": {"AlH3(N(CH3)3)*": "H to 1 Al; Al to a spectator's F"}, "at_the_top": {"bonds_to_the_slab_Å": {"Al1–Al(s)": [3.11], "H17–Al(s)": [1.64]}, "own_bonds_Å": {"C2–N6": 1.46, "N6–C7": 1.46, "N6–C11": 1.46, "Al1–H15": 1.58, "Al1–H16": 1.57, "Al1–H17": 1.78}, "bader_charge_e": 0.14, "bader_charges_e": {"Al1": 2.29, "C2": 0.33, "N6": -0.96, "C7": 0.33, "C11": 0.33}, "work_function_eV": {"the_layer_alone": 5.49, "with_it": 4.7}, "wavenumbers_cm-1": "22i 31 55 69 75 81 102 179 265 283 292 336 355 378 412 427 505 631 707 734 822 1027 1028 1039 1051 1081 1083 1168 1258 1259 1389 1394 1428 1432 1436 1438 1452 1458 1463 1810 1926 1953 2816 2821 2832 2953 2957 2979 3008 3029 3044", "to_the_nearest_spectators_Å": ["Al1–F(l) 1.82", "H9–F(l) 2.32", "H3–F(l) 2.62"], "structure_Å": "Al1 0.00 0.00 2.90; C2 -4.30 1.48 3.74; H3 -4.79 1.73 2.79; H4 -3.63 2.30 4.03; H5 -5.10 1.41 4.52; N6 -3.54 0.24 3.61; C7 -4.40 -0.85 3.16; H8 -5.22 -1.06 3.87; H9 -4.86 -0.59 2.19; H10 -3.80 -1.76 3.04; C11 -2.91 -0.11 4.87; H12 -2.33 -1.04 4.75; H13 -2.23 0.69 5.19; H14 -3.65 -0.27 5.68; H15 0.73 0.65 4.14; H16 -0.74 -1.38 2.77; H17 -1.14 1.29 2.45; Al(s) -1.60 1.86 0.97; F(l) 1.05 0.20 1.43; F(l) -6.95 -0.13 1.28; F(l) -5.67 2.11 0.34"}}, "notes": ["AlH3(N(CH3)3)* is bound differently on the clean face (Al to 4 Al and 1 Ta; H to 1 Al (×3)), so the two faces' values are of unlike states.", "The two faces' tops are bound in unlike ways, so their difference includes a change of path."], "doubts": ["The barrier to getting through the layer from the gas has no estimate here, and may be what limits this step.", "Some of these results are doubtful; see the notes after them."], "notes_on_the_results": {"doubts": ["AlH3(N(CH3)3)*, with the layer, moves an atom of the slab by about 1.92 Å, so it doesn't simply lie on the face as that was cut.", "In rev-vdW-DF2 1 of 8 starts of AlH3(N(CH3)3)* didn't stay as they were. The lowest of those became AlH2(N(CH3)3)* + H*, 0.02 eV below the given state, which may be short-lived.", "The top, with the layer, moves an atom of the slab by about 2.0 Å, so it doesn't simply lie on the face as that was cut.", "The top is taken against the reactant's rearranged layer too."]}, "run_times": ["a search for a fragment's layers with the learned potential PET-MAD (114 atoms): 6,255 s on 16 vCPUs (AMD EPYC).", "anneals by molecular dynamics, and relaxations with a learned potential, and not DFT (105 atoms): 99 s on one shared H100.", "relaxations with a learned potential, and not DFT (105 atoms): 2 s on one shared H100.", "rev-vdW-DF2 relaxation of a slab in our DFT code, 5 runs (105 atoms): 83 to 172 s each on 16 vCPUs (AMD EPYC).", "rev-vdW-DF2 single point on a slab in our DFT code, with a search for lower electronic states, 6 runs (105 to 122 atoms): 84 to 479 s each on 16 vCPUs (AMD EPYC, Intel Xeon).", "a search for a fragment's poses with the learned potential PET-MAD (101 atoms): 1,610 s on 16 vCPUs (AMD EPYC).", "a search for a step's saddles with the learned potential PET-MAD, 2 runs (101 to 122 atoms): 1,665 to 3,034 s each on 16 vCPUs (AMD EPYC, Intel Xeon).", "a search for a fragment's poses among spectators with the learned potential PET-MAD (122 atoms): 2,355 s on 16 vCPUs (AMD EPYC).", "rev-vdW-DF2 search for a saddle and its ends in our DFT code, with the learned potential PET-MAD choosing the steps, 2 runs (122 atoms): 1,464 to 2,072 s each on 16 vCPUs (Intel Xeon).", "r²SCAN+rVV10 single point on a slab in our DFT code, with a search for lower electronic states, 3 runs (105 to 122 atoms): 141 to 545 s each on 16 vCPUs (AMD EPYC, Intel Xeon).", "optB88-vdW single point on a slab in our DFT code, with a search for lower electronic states, 3 runs (105 to 122 atoms): 119 to 170 s each on 16 vCPUs (Intel Xeon).", "RPBE single point on a slab in our DFT code, with a search for lower electronic states, 3 runs (105 to 122 atoms): 42 to 163 s each on 16 vCPUs (AMD EPYC, Intel Xeon).", "rev-vdW-DF2 relaxation of a held top in our DFT code, with the learned potential PET-MAD choosing the steps (122 atoms): 207 s on 16 vCPUs (Intel Xeon).", "rev-vdW-DF2 force constants of an adsorbate by finite differences in our DFT code, 3 runs (122 atoms): 949 to 1,325 s each on 16 vCPUs (Intel Xeon)."]}